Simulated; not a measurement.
{"material": "amorphous Ti₄₂Te₅₈ oxide", "family": "optical oxide films and glasses", "design": {"base": "Te", "second": "Ti", "second_percent": 42, "third": null, "third_percent": 0, "fourth": null, "fourth_percent": 0}, "nominal_atomic_percent": {"O": 66.67, "Te": 19.33, "Ti": 14.0}, "method": "One cell of this glass, which learned potentials quenched from the melt and DFT then relaxed. One cell's values scatter about the glass's. Springs kept the hot anions from pairing. So fast a quench leaves more disorder than a real glass has, and the composition may really crystallise or unmix. VASP then calculated the cells in r²SCAN+rVV10 at one k-point, without spin. A learned potential proposes how the ions follow a strain or a field, and directions in which it slides are pinned. That can leave one cell's modulus a fifth too high. The moduli are Voigt's averages, an upper bound. Neighbours are counted within 1.32 times the cation's usual distance to its three nearest anions, and their means are over the cations. The mean bond length averages each kind of bond's median. The formation energy is from the elements' crystals and molecules, with no correction. The electrons' responses are plain r²SCAN's. The spectrum is of independent electrons on a finer mesh, with the empty bands raised by HSE06's shift. Tauc's line is fitted where α is 30,000 to 200,000 per cm, and no gap is given where it ends well below the cells' lowest transitions. The index is at 633 nm, from ε∞ in a finite field, with that spectrum's dispersion.", "check_against_measurements": {"summary": "Against measurements on dense films and bulk glasses of oxides and oxynitrides, this method's mean error, and its root-mean-square error in a change, were: density 1% low and 5% (45 cases); Young's modulus 18% low and 21% (29 cases); index 1% high and 3% (34 cases); dielectric constant κ 3% low and 37% (76 cases); Tauc gap 13% low and 23% (31 cases, and 1 with no value). Over amorphous materials of all sorts, they were 1% high and 2% for 50 bond lengths, and 1% high and 13% for 53 coordination numbers. No formation energy or thermal conductivity was compared.", "properties": {"density": {"bar": "met", "least_change_taken_as_resolved": "12%"}, "Young's modulus": {"bar": "missed, with an error in a change of 21% (23% among films), against a bar of 11% and 64% for predicting no change", "least_change_taken_as_resolved": "26%"}, "refractive index": {"bar": "missed, with an error in a change of 4.1% among films, against a bar of 3.5% and 19% for predicting no change", "least_change_taken_as_resolved": "7%"}, "dielectric constant κ": {"bar": "missed, with an error in a change of 37% (45% among films), against a bar of 15% and 90% for predicting no change", "least_change_taken_as_resolved": "57%"}, "Tauc gap": {"bar": "missed, with an error in a change of 23%, against a bar of 9% and 39% for predicting no change", "least_change_taken_as_resolved": "26%"}, "mean bond length": {"bar": "missed, with an error in a change of 2.7% among films, against a bar of 2% and 22% for predicting no change", "least_change_taken_as_resolved": "4%"}, "mean coordination number": {"bar": "missed, with an error in a change of 13% (15% among films), against a bar of 10% and 69% for predicting no change", "least_change_taken_as_resolved": "17%"}}}, "atoms_in_the_cell": {"O": 66, "Te": 19, "Ti": 14}, "density_g_per_cm3": 4.906, "youngs_modulus_gpa": 51.857, "mean_coordination": 4.515, "mean_bond_length_angstrom": 1.939, "formation_energy_ev_per_atom": -2.023, "bulk_modulus_gpa": 31.366, "shear_modulus_gpa": 21.176, "failures": [], "structure_from_the_learned_potential": {"cubic_cell_side_angstrom": 11.107, "positions_angstrom": {"O": [[4.718, 9.982, 5.255], [4.998, 1.744, 4.535], [5.979, 3.93, 9.076], [0.455, 1.077, 5.783], [10.526, 9.944, 10.17], [1.242, 2.156, 3.23], [8.946, 4.351, 3.912], [8.172, 10.104, 9.148], [2.972, 0.243, 6.576], [0.169, 8.188, 3.057], [10.239, 10.611, 2.185], [5.968, 0.338, 9.738], [3.114, 8.519, 6.781], [10.009, 1.235, 8.205], [5.644, 6.486, 8.855], [8.992, 10.863, 6.509], [0.236, 5.55, 3.516], [3.814, 3.087, 2.509], [1.289, 9.636, 0.863], [8.2, 5.363, 10.213], [7.39, 2.681, 5.46], [6.989, 1.261, 2.811], [7.918, 10.757, 0.826], [5.717, 9.59, 3.035], [0.527, 1.021, 10.474], [10.368, 8.544, 7.819], [1.538, 8.419, 9.487], [2.911, 2.769, 5.289], [1.441, 6.715, 7.548], [8.875, 8.472, 5.681], [2.183, 6.22, 5.082], [2.754, 6.034, 10.101], [2.535, 0.008, 3.936], [1.002, 10.545, 8.152], [8.208, 7.235, 8.323], [4.784, 6.946, 4.315], [6.561, 8.915, 7.138], [0.583, 7.033, 0.653], [6.762, 6.86, 2.631], [9.371, 2.155, 1.488], [4.991, 10.263, 0.457], [7.985, 2.695, 10.466], [6.651, 8.264, 10.745], [4.562, 0.647, 2.605], [10.538, 3.778, 10.725], [3.454, 4.203, 7.729], [2.755, 6.114, 2.288], [0.922, 9.318, 5.742], [2.838, 1.498, 0.514], [1.825, 3.358, 9.803], [3.04, 10.715, 9.772], [2.728, 8.486, 3.804], [5.547, 2.232, 0.374], [6.456, 3.841, 2.825], [5.283, 4.373, 5.424], [8.0, 10.397, 3.847], [9.639, 1.28, 4.106], [10.139, 5.875, 6.088], [0.966, 3.759, 6.623], [7.338, 5.991, 5.157], [5.273, 5.819, 0.331], [4.482, 7.843, 1.478], [4.268, 2.075, 9.229], [9.443, 3.202, 6.675], [6.615, 0.333, 5.955], [7.311, 1.766, 8.094]], "Te": [[1.535, 1.122, 7.389], [6.562, 7.611, 4.372], [10.607, 4.513, 7.379], [3.746, 3.98, 9.557], [9.532, 0.44, 9.823], [7.289, 5.507, 8.566], [11.041, 2.529, 4.54], [0.977, 6.606, 9.977], [4.778, 6.034, 2.346], [3.147, 6.586, 6.634], [4.607, 2.804, 6.17], [9.616, 10.079, 4.895], [8.888, 3.892, 0.512], [10.694, 8.867, 1.396], [4.953, 7.429, 10.475], [5.39, 10.37, 6.992], [1.171, 2.545, 0.31], [4.056, 9.766, 2.116], [9.674, 6.062, 4.22]], "Ti": [[4.158, 0.716, 10.608], [8.775, 0.653, 2.306], [6.122, 0.131, 4.022], [6.867, 10.098, 10.693], [5.473, 2.394, 2.17], [1.672, 6.918, 3.429], [0.959, 8.708, 7.449], [2.657, 9.775, 5.113], [8.514, 8.807, 7.595], [6.401, 2.256, 9.675], [1.324, 10.179, 10.204], [7.07, 4.157, 4.513], [3.108, 1.789, 3.637], [8.35, 1.61, 6.719]]}}, "structure_relaxed_by_dft": {"cubic_cell_side_angstrom": 11.2, "positions_angstrom": {"O": [[4.642, 9.914, 5.377], [5.056, 1.722, 4.623], [6.019, 3.928, 9.158], [0.409, 1.119, 5.837], [10.65, 10.033, 10.222], [1.322, 2.201, 3.317], [9.041, 4.406, 3.916], [8.259, 10.21, 9.252], [2.915, 0.254, 6.597], [0.174, 8.341, 3.064], [10.296, 10.696, 2.111], [6.005, 0.314, 9.829], [3.007, 8.513, 6.834], [10.105, 1.225, 8.302], [5.685, 6.515, 8.945], [9.057, 11.117, 6.479], [0.179, 5.664, 3.39], [3.885, 3.054, 2.548], [1.302, 9.804, 0.843], [8.279, 5.353, 10.19], [7.691, 2.575, 5.465], [7.057, 1.264, 2.86], [7.952, 10.871, 0.827], [5.729, 9.672, 3.126], [0.593, 1.038, 10.502], [10.378, 8.705, 7.838], [1.52, 8.523, 9.533], [3.007, 2.824, 5.356], [1.305, 6.758, 7.606], [8.785, 8.651, 5.773], [1.957, 6.39, 5.093], [2.87, 6.17, 10.106], [2.602, 11.192, 3.957], [1.019, 10.655, 8.219], [8.246, 7.26, 8.346], [4.76, 6.892, 4.337], [6.537, 9.034, 7.359], [0.887, 7.202, 0.757], [6.802, 6.982, 2.735], [9.366, 2.16, 1.426], [5.057, 10.356, 0.508], [8.082, 2.694, 10.439], [6.703, 8.347, 10.797], [4.634, 0.652, 2.65], [10.628, 3.75, 10.78], [3.537, 4.124, 7.79], [2.841, 6.132, 2.371], [0.903, 9.457, 5.81], [2.902, 1.525, 0.495], [1.902, 3.409, 9.926], [3.103, 10.792, 9.867], [2.713, 8.557, 3.805], [5.67, 2.218, 0.398], [6.529, 3.819, 2.947], [5.5, 4.265, 5.629], [8.083, 10.512, 3.833], [9.835, 1.29, 3.986], [10.225, 5.929, 6.028], [0.891, 3.791, 6.673], [7.373, 5.974, 5.196], [5.37, 5.926, 0.316], [4.533, 7.918, 1.517], [4.346, 2.08, 9.367], [9.411, 3.453, 7.103], [6.585, 0.182, 5.937], [7.307, 1.72, 8.118]], "Te": [[1.503, 1.134, 7.428], [6.53, 7.568, 4.507], [10.755, 4.733, 7.462], [3.849, 3.978, 9.619], [9.63, 0.399, 9.909], [7.307, 5.522, 8.595], [11.155, 2.536, 4.539], [1.097, 6.723, 10.164], [4.829, 6.107, 2.344], [2.961, 6.619, 6.637], [4.65, 2.755, 6.301], [9.614, 10.179, 4.952], [8.963, 3.869, 0.421], [10.828, 8.988, 1.391], [5.017, 7.489, 10.531], [5.363, 10.451, 7.043], [1.218, 2.536, 0.273], [4.115, 9.832, 2.153], [9.746, 6.119, 4.185]], "Ti": [[4.216, 0.692, 10.73], [8.84, 0.669, 2.31], [6.176, 0.127, 4.057], [6.917, 10.184, 10.795], [5.561, 2.393, 2.188], [1.653, 7.012, 3.357], [0.891, 8.819, 7.504], [2.645, 9.841, 5.132], [8.498, 8.87, 7.705], [6.469, 2.219, 9.719], [1.364, 10.305, 10.271], [7.202, 4.088, 4.602], [3.211, 1.791, 3.714], [8.574, 1.747, 6.903]]}}, "run_times": ["melt and quench on the learned potential PET-MAD-S 1.6, 6 runs (99 to 102 atoms): 5,686 to 9,492 s each on 4 vCPUs (AMD EPYC, Intel Xeon).", "r²SCAN+rVV10 relaxation in VASP, 6 runs (99 to 102 atoms): 462 to 3,851 s each on 16 vCPUs (AMD EPYC, Intel Xeon).", "r²SCAN response to a field in VASP, 4 runs (99 to 102 atoms): 1,047 to 1,799 s each on 16 vCPUs (Intel Xeon).", "r²SCAN+rVV10 force constants in VASP, 4 runs (99 to 102 atoms): 490 to 697 s each on 16 vCPUs (Intel Xeon).", "r²SCAN+rVV10 elastic constants in VASP, 6 runs (99 to 102 atoms): 785 to 1,733 s each on 16 vCPUs (Intel Xeon).", "HSE06 levels in VASP, 4 runs (99 to 102 atoms): 238 to 329 s each on 16 vCPUs (AMD EPYC, Intel Xeon).", "r²SCAN optical spectrum in VASP, 4 runs (99 to 102 atoms): 527 to 937 s each on 16 vCPUs (AMD EPYC, Intel Xeon)."]}